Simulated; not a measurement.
{"formula": "La2AlGe3", "space_group": "Pmm2", "property": "optical response and colour of a metal", "method": {"name": "r²SCAN", "program": "dft", "known_error": "In our tests on 21 metals, its reflectance near 633 nm missed the measured one by 4 percentage points in the median, but by 19 to 28 in copper, TiN and AuAl₂, and in an earlier test by 38 in VN."}, "notes": ["The spectrum is that of independent particles, without local fields or spin–orbit coupling. The free electrons' damping isn't calculated, but taken as 0.1 eV. The transitions between bands are smeared by 0.1 eV, and their lifetimes, which would smooth peaks and dips, are left out.", "A reflectance is a flat surface's at normal incidence, and the colour is that of its mirror reflection in daylight. They and ε are means over polarisations. The film is free-standing and has that mean ε, and the sunlight is AM1.5G. The sphere is far smaller than the wavelength, and a value for a range is a mean over photon energy. The dip is the lowest clear local minimum from 390 to 750 nm, and its place is only rough.", "r²SCAN misplaces the f levels of La, so the transitions from or to them are unreliable.", "The lowest plasmon is taken as the first energy at which ε₁ rises through zero with an ε₂ under 2, or under 5 if that zero is sharp. The strongest peak of energy loss can lie far higher. Over 8 eV ε₁ often grazes zero, so the plasmon can be many eV wide, and another zero could have counted. Its energy hasn't been tested against measurement."], "caution": "The crystal's structure or ground state is in some doubt; see the notes after the results.", "values": {"unscreened_plasma_energy_of_free_electrons_eV": 3.7, "least_unscreened_plasma_energy_over_polarisations_eV": 2.92, "polarisation_of_plasmon_and_onset": "along c", "lowest_plasmon_eV": 13.9, "interband_onset_eV": null, "reflectance_percent": {"450 nm": 45, "550 nm": 52, "633 nm": 62, "650 nm": 63}, "permittivity_at_633_nm": {"ε1": -8.8, "ε2": 15}, "dip_in_reflectance": {"wavelength_nm": 410, "reflectance_percent": 43}, "interband_ε2": {"0.5 eV": 63, "0.75 eV": 70, "1 eV": 56, "1.25 eV": 34, "1.5 eV": 27, "2 eV": 14, "3 eV": 11, "5 eV": 8.1}, "plasmonic_quality_−ε1/ε2_at_633_nm": 0.57, "colour_CIELAB": {"L*": 78, "a*": 4, "b*": 9, "C*": 10}, "sunlight_absorbed_by_an_opaque_piece_percent": 39, "daylight_through_a_10_nm_film_percent": 34, "width_of_hyperbolic_range_eV": 0.0, "absorption_of_a_small_sphere_in_water_um2_per_um3": {"400 to 700 nm": 19, "700 to 1350 nm": 4.5}, "mean_interband_ε2_from_800_to_2500_nm": 50}, "structure": {"cell": {"a": 4.362, "b": 4.355, "c": 7.544}, "sites": [["La", "1a", 0, 0, 0], ["La", "1b", 0, 0.5, 0.4853], ["Al", "1c", 0.5, 0, 0.661], ["Ge", "1c", 0.5, 0, 0.3325], ["Ge", "1d", 0.5, 0.5, 0.1604], ["Ge", "1d", 0.5, 0.5, 0.8203]], "relaxed_in": "r²SCAN", "starting_structure": "a calculated one from the Alexandria database"}, "ground_state": {"method": "r²SCAN", "program": "dft", "energy_above_hull_meV_per_atom": 54, "magnetic_order": "none"}, "notes_on_the_results": {"notes": ["The free electrons' plasma energy is 3.70 eV (2.9 along a, 3.9 along b and 4.1 along c). The plasmon is given for light polarised along c, where the crystal conducts best. That polarisation's ε₁ first rises through zero at 0.55 eV, but with an ε₂ of 80 that is too damped to count as a plasmon. The lowest zero that is sharp, or has little loss, is the plasmon at 13.90 eV.", "For light polarised along c, the ε₂ of the transitions between bands is already over 1 at 0.3 eV, the lowest energy that is looked at, so no onset is given. A clear window, in which it stays under 1 just above the plasmon, is looked for only where the plasmon lies under 5 eV.", "At 633 nm, by axis, ε is −3.5 + 11i along a, −11 + 17i along b and −11 + 18i along c. Depending on the polarisation, it reflects 52% along a, 67% along b and 67% along c, a contrast of 15 points.", "The absorption of a small sphere of it in water has no strong, clear peak between 0.5 and 5 eV, but rises to 61 μm² per μm³ by 5 eV. The sphere's plasmon needs ε₁ near −3.5 and a small ε₂.", "From 3.14 eV to 4.05 eV, ε₁ is negative for one polarisation and positive for another, and that is the widest of several such stretches. But to count as hyperbolic it has to be larger in size than ε₂ in both, and no such range is 0.05 eV wide. Within that stretch it comes nearest at 3.81 eV, where ε is 2.4 + 12i along a, −2.5 + 13i along b and −2.0 + 13i along c.", "The remaining notes are on the crystal's structure and ground state.", "Another structure of this formula, one built by analogy in space group Pnma, lies 48 meV per atom below the crystal."]}, "run_times": {"this_property": ["r²SCAN single point with independent-particle optics (6 atoms, 392 k-points, 196-point k-mesh for the optics, 100 bands, k·p interpolation between the k-points): 2.4 min on 4 vCPUs (Intel Xeon)."]}}